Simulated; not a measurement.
{"formula": "Tl3Ga9O2S13", "space_group": "P-6", "property": "lattice thermal conductivity", "of": {"temperature_K": 300}, "method": {"name": "the phonons' Boltzmann equation with three-phonon, four-phonon and isotope scattering, and wave-like tunnelling between branches, on forces from r²SCAN", "program": "The DFT code, phono3py 4.13 and FourPhonon 1.3, with our own scripts for the force constants", "known_error": "In our tests near 300 K, some in PBEsol, crystals that were too anharmonic for this method or had imaginary modes came out at 0.3 to 4 times the measured value."}, "notes": ["The crystal is taken as perfectly ordered, and any mixing of its elements on one kind of site, as in a solid solution, would usually lower the conductivity, and greatly if their masses differ widely.", "An element's sites are numbered in the order in which the structure lists them.", "Wavevectors q are in the reciprocal axes of the conventional cell.", "The vibrations are calculated without spin–orbit coupling, which can shift them with such heavy atoms.", "The remaining notes are on the crystal's structure and ground state.", "The gap in r²SCAN is typically 20 to 30% too narrow, by our tests.", "With spin–orbit coupling a gap in r²SCAN is usually too narrow, so it needn't be nearer the real one than the gap without."], "caution": "Some of these results are doubtful; see the notes after them.", "structure": {"cell": {"a": 9.643, "c": 7.443}, "sites": [["Tl", "1a", 0, 0, 0], ["Tl", "1b", 0, 0, 0.5], ["Tl", "1c", "1/3", "2/3", 0], ["Ga", "3k", 0.072, 0.4566, 0.5], ["Ga", "6l", 0.4421, 0.2458, 0.2348], ["O", "2i", "2/3", "1/3", 0.2361], ["S", "1d", "1/3", "2/3", 0.5], ["S", "3j", 0.3616, 0.3337, 0], ["S", "3k", 0.3852, 0.3388, 0.5], ["S", "6l", 0.0222, 0.3176, 0.2453]], "relaxed_in": "r²SCAN", "starting_structure": "a calculated one from the Materials Project"}, "values": {"conductivity_W_per_m_K": null}, "ground_state": {"method": "r²SCAN", "program": "dft", "energy_above_hull_meV_per_atom": 7, "magnetic_order": "none"}, "notes_on_the_results": {"notes": ["The conductivity isn't settled, since at 300 K the calculated widths of its phonons are on average 17.6% of their frequencies, counting none as over 100%, and we trust this perturbation theory only up to 8%. Without four-phonon scattering, whose calculated rates are unsure once they are so high, the mean width would be 10.8%. The fitted force constants give no imaginary phonon.", "The solution itself came to 0.35 W/(m K), as a mean over directions. That and the figures below may be far off, and count as no values. In our tests, crystals that were too anharmonic mostly came out at 0.4 to 0.9 times their measured conductivities, but CuI at 4 times. The force constants were fitted to the forces in 52 randomly displaced supercells, with Born charges found by perturbation theory with r²SCAN.", "By direction, the solution came to 0.26 W/(m K) in the plane of a and b, and 0.52 along c.", "The heat capacity is 1.65 MJ/(m³ K). In displacements as large as classical thermal motion's, the cubic forces are 18% of the harmonic ones. The strongest bonds set that figure, which says little of a loosely held atom. Over all the modes, most of which carry little heat, the phonons' widths are on average 17.6% of their frequencies, and would be 10.8% without four-phonon scattering. Four-phonon collisions make 34% of the scattering of those that carry the heat.", "Half of the heat is carried by phonons below 126 cm⁻¹, and nine tenths below 345, in a spectrum that reaches 628 and whose widest gap runs from 404 to 595. Half is carried by free paths of over 0.89 nm, in modes that hold 5.9% of the heat capacity. Half is carried by phonons that are faster than 0.96 km/s, and half by those that live longer than 1.0 ps. These medians follow whichever modes still carry the heat, so more scattering can raise them. Those figures are of the mean over directions. In the worst one, half of the heat is carried by modes that hold 1.7% of the heat capacity, and the carriers' velocities have a median component that way of 0.53 km/s, and their lifetimes a median of 0.92 ps. In the best, those are 3.9%, 0.94 km/s and 1.1 ps.", "By frequency, in steps of 100 cm⁻¹ from zero, the shares of the heat are 36, 27, 25, 5, 0, 1 and 5%. By branch, counted from the lowest at each wavevector, the first 6 carry 1, 4, 0, 1, 0 and 1%, and the other 75 together 92%.", "These are the 8 modes with the largest shares of the heat on this mesh of 175 wavevectors, each with its number of equivalent wavevectors, its frequency, speed and lifetime, and their joint share: branch 2 at q = (1/5, 0, 0), ×6, 14 cm⁻¹, 1.4 km/s, 4.2 ps, 3.4%; branch 46 at q = (2/5, 0, 2/7), ×12, 235 cm⁻¹, 1.6 km/s, 2.1 ps, 2.4%; branch 46 at q = (2/5, 1/5, 2/7), ×12, 234 cm⁻¹, 1.6 km/s, 2.0 ps, 2.4%; branch 46 at q = (1/5, 0, 2/7), ×12, 238 cm⁻¹, 1.5 km/s, 2.3 ps, 2.2%; branch 46 at q = (1/5, 0, 1/7), ×12, 228 cm⁻¹, 1.8 km/s, 1.5 ps, 1.9%; branch 46 at q = (2/5, 0, 1/7), ×12, 225 cm⁻¹, 1.4 km/s, 1.6 ps, 1.4%; branch 13 at q = (1/5, 0, 2/7), ×12, 66 cm⁻¹, 2.7 km/s, 0.32 ps, 1.2%; branch 46 at q = (1/5, 1/5, 2/7), ×12, 235 cm⁻¹, 1.6 km/s, 1.1 ps, 1.2%. The modes nearest Γ also stand for the longer waves that the mesh misses, so their shares, and those of the lowest frequencies, depend on the mesh. The four-phonon rates are sampled at random, so the lifetime and share of a mode that is scattered mostly that way can be far off.", "It would be 33% higher without four-phonon scattering, 2% higher with one isotope of each element, and the same by relaxation times, which treat every collision as resisting the flow. Tunnelling between modes gives 67% of it, or 0.23 W/(m K), which is left out of the shares of the heat above. In grains of 100 nm, whose walls scatter every phonon, it is 0.35 W/(m K), or 100% as much. That includes 0.23 W/(m K) of tunnelling, which was calculated again with the walls' scattering added to the modes' widths. Of the heat in those grains, tunnelling aside, half is carried below 126 cm⁻¹ and nine tenths below 345, and the lowest three branches carry 6%. With tunnelling, the conductivity within such a grain is 0.26 W/(m K) along a, 0.26 along b and 0.52 along c. Tunnelling isn't calculated again for the mean values without four-phonon scattering and with one isotope of each element, but is held at 0.23 W/(m K).", "By the fitted force constants, the lowest optical mode at Γ is 17 cm⁻¹, moving the atoms mostly perpendicular to c, with 95% of its kinetic energy on Tl (42% on Tl2 and 36% on Tl3); and the lowest mode of the waves that double the cell, at M, is 10 cm⁻¹, moving the atoms mostly along c, with 60% of its kinetic energy on Tl (59% on Tl3) and 38% on S (35% on S1). Under 40 cm⁻¹ the fit can be off by tens of cm⁻¹, and can hide a weak instability. A mode can be low because its atoms are heavy, so these shares needn't show which atom is held most loosely.", "At 300 K its phonons are strongly damped. Heat then also shifts their frequencies, which is left out, and can change the value by a third or more.", "A separate calculation of its harmonic spectrum, by frozen waves, found no imaginary mode at its own wavevectors."]}, "run_times": {"this_property": ["Drawing of randomly displaced supercells: 2 s on 4 vCPUs (AMD EPYC).", "r²SCAN single point, 56 runs: from 6 s (81 atoms, 2 k-points) to 65 s (135 atoms, 4 k-points) on 16 vCPUs, summing to 14 min.", "r²SCAN DFPT permittivity and Born charges with their ground state (27 atoms, 36 k-points, further k-points of its own for the field's response): 44 s on 16 vCPUs (AMD EPYC).", "phono3py and FourPhonon, phonon Boltzmann transport with three-phonon scattering and randomly sampled four-phonon processes, after a fit of force constants to given forces (27 atoms, 175 three-phonon q-points): 5.0 min on 16 vCPUs (AMD EPYC).", "Together these used 5.3 vCPU-hours."]}}